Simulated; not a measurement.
{"formula": "Ti4NbSiSb2", "space_group": "I4/mcm", "property": "orbital make-up of the electronic states", "method": {"name": "r²SCAN, with Löwdin's projections of the states", "program": "our DFT code", "known_error": "In our tests on 61 crystals, our DFT code and VASP agreed within 0.05 eV on a centre and 1 point on a share nine times in ten, but another choice of orbitals often changes a share by 10 to 60% of itself, and typically moves a centre by 0.1 eV, or by 0.3 for an early metal's d and 0.7 for a metal's p."}, "notes": ["Our DFT code projects the states on free atoms' orbitals, made orthogonal by Löwdin's method, and our own script averages over energy, so counts and shares are approximate.", "A shell's centre is the mean energy of the middle 80% of its filled states, over all its element's atoms, and its marks are the means around their 10% and 90% points. Its count includes its share of the bonds, so a formally empty shell has one too.", "Energies are from the Fermi level, and states are counted down to −17 eV. A shell may have gaps between its marks, so its centre is a mean and needn't be a level. Weight in a distant band can pull a mark far out, and the centre too.", "Densities of states are of both spins, and are converged to about 5%, except beside narrow peaks and in dips. Those at the Fermi level are averaged over about 0.1 eV, so beside a steep edge they take in its tail.", "The rest of the states lies in shells that aren't named, such as most elements' outer s, or in no orbital, as between the atoms. Most metals' empty p shells aren't projected on, so their neighbours' counts and shares take in part of that weight.", "These states are calculated without spin–orbit coupling, which would split Sb 5p."], "values": {"filled_shells": {"Ti 3d": {"electrons_per_atom": 3.0, "centre_eV": -1.66, "lower_mark_eV": -4.8, "upper_mark_eV": -0.3}, "Nb 4d": {"electrons_per_atom": 4.5, "centre_eV": -2.32, "lower_mark_eV": -5.5, "upper_mark_eV": -0.6}, "Si 3p": {"electrons_per_atom": 3.1, "centre_eV": -3.62, "lower_mark_eV": -7.2, "upper_mark_eV": -2.0}, "Sb 5s": {"electrons_per_atom": 1.5, "centre_eV": -10.57, "lower_mark_eV": -11.5, "upper_mark_eV": -7.8}, "Sb 5p": {"electrons_per_atom": 3.6, "centre_eV": -4.01, "lower_mark_eV": -5.7, "upper_mark_eV": -2.2}}, "states_at_the_fermi_level_per_eV_per_atom": 0.77, "mean_states_per_eV_per_atom_in_ranges_from_the_fermi_level": {"−1.5 to 0 eV": 0.82, "−0.3 to 0 eV": 0.62, "0 to 0.3 eV": 0.9, "0 to 1.5 eV": 0.9}, "shares_at_the_fermi_level_percent": {"Ti 3d": 77, "Nb 4d": 11, "Sb 5p": 3, "Si 3p": 1, "the rest": 7}, "states_at_the_fermi_level_per_eV_per_atom_of_its_element": {"Ti 3d": 1.18, "Nb 4d": 0.69, "Si 3p": 0.073, "Sb 5s": 0.011, "Sb 5p": 0.088}}, "structure": {"cell": {"a": 10.398, "c": 5.182}, "sites": [["Ti", "16k", 0.0694, 0.2107, 0], ["Nb", "4b", 0, 0.5, 0.25], ["Si", "4a", 0, 0, 0.25], ["Sb", "8h", 0.1691, 0.6691, 0]], "relaxed_in": "r²SCAN", "starting_structure": "a calculated one, made by putting other elements into a structure from the Materials Project or the Crystallography Open Database and relaxing it with the learned potential PET-OMat"}, "ground_state": {"method": "r²SCAN", "program": "our DFT code", "energy_above_hull_meV_per_atom": 24, "magnetic_order": "none"}, "notes_on_the_results": {"notes": ["Within 1.5 eV of the Fermi level the density of states, per eV and atom and averaged over about 0.1 eV, is highest (1.62) at +1.40 eV. Within 1.5 eV of the Fermi level it is lowest (0.46) at the lower end of that range."]}, "run_times": {"this_property": ["Our DFT code, r²SCAN single point with density of states (16 atoms, 8×8×8 k-mesh, 14×14×14 k-mesh for the density of states): 70 s on 16 vCPUs (AMD EPYC)."]}}